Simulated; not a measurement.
{"series": "Sn on Nb's site in different crystals", "what_changes": "the host, in order of its band gap", "about": "These values are gathered from the members' own records, and the series may have further members that aren't given here. A pair of members is compared in the methods that have both. The methods disagree on it if two put it in opposite orders, each by more than any stated margin, and it's otherwise too close to tell if one is within that margin. Signs are counted likewise. A percentage is null where the mean size is within the margin. Agreement between methods doesn't show that they're right.", "quantities": [{"quantity": "the donor level, at which it stops being positive, in eV below the conduction-band bottom", "methods_and_checks": ["Each member is one guest atom in a supercell at one k-point, corrected for the cell's size, and usually by a larger cell in r²SCAN, which in narrow gaps has four. With VASP its structures were searched for in PBEsol and relaxed in r²SCAN, with rVV10 where that is named. The hybrids HSE06 and DD-RSH-CAM, in our DFT code, start mainly from those and from each other's, and r²SCAN's levels are set against HSE06's band edges, so the three aren't independent. Spin–orbit coupling is left out. Where an element has several sites, members may be on different ones. A value that isn't settled is left out, and the members' own records have further doubts. On 104 measured levels r²SCAN was 14% of the gap off on average, which passed our mark. It missed on 3d metals on a site and in Ge. On 105 measured levels HSE06 was 13% of the gap off on average, which passed our mark. It missed on 3d metals on a site, on interstitials and in Ge. On 98 measured levels DD-RSH-CAM was 16% of the gap off on average, which passed our mark. It missed on 3d metals on a site, on interstitials, in Ge, on single acceptors, on interstitial hydrogen and on 3d metals. The tests of the method as it's run here weren't blind: the calculation, and our rules for which values count, were refined after results on those cases had been seen, though nothing was fitted to them. In earlier blind tests against measurement, all three passed our mark on hydrogen and missed it on single donors, and r²SCAN passed it on 3d metals and missed it on single acceptors. A level in the gap is never negative, so the tally of signs says nothing here."], "members": [{"member": "Nb2O5 (C2/c)", "note": "It is (+1/−1) in r²SCAN and HSE06.", "r²SCAN": 2.91, "HSE06": 2.95, "DD-RSH-CAM": 3.34}, {"member": "LiNbO3 (R3c)", "note": "It is (+1/−1) in HSE06. It is (+2/−1) in DD-RSH-CAM. It rests on a trapped carrier's orbital in r²SCAN.", "r²SCAN": 3.9, "HSE06": 3.85, "DD-RSH-CAM": 4.16}], "agreement": {"margin": 0.05, "all methods": {"on_each_member's_sign": {"agree": 2, "disagree": 0}, "on_each_pair's_order": {"agree": 1, "disagree": 0}}, "HSE06 against r²SCAN": {"on_each_member's_sign": {"agree": 2, "disagree": 0}, "on_each_pair's_order": {"agree": 1, "disagree": 0}, "mean_difference": -0.005, "mean_absolute_difference_as_percent_of_the_mean_size": 1.3, "mean_absolute_difference_in_changes_between_members_as_percent_of_their_mean_size": 9.1}, "DD-RSH-CAM against r²SCAN": {"on_each_member's_sign": {"agree": 2, "disagree": 0}, "on_each_pair's_order": {"agree": 1, "disagree": 0}, "mean_difference": 0.345, "mean_absolute_difference_as_percent_of_the_mean_size": 10.1, "mean_absolute_difference_in_changes_between_members_as_percent_of_their_mean_size": 17.2}}}, {"quantity": "the acceptor level, at which it turns negative, in eV above the valence-band top", "methods_and_checks": ["Each member is one guest atom in a supercell at one k-point, corrected for the cell's size, and usually by a larger cell in r²SCAN, which in narrow gaps has four. With VASP its structures were searched for in PBEsol and relaxed in r²SCAN, with rVV10 where that is named. The hybrids HSE06 and DD-RSH-CAM, in our DFT code, start mainly from those and from each other's, and r²SCAN's levels are set against HSE06's band edges, so the three aren't independent. Spin–orbit coupling is left out. Where an element has several sites, members may be on different ones. A value that isn't settled is left out, and the members' own records have further doubts. On 104 measured levels r²SCAN was 14% of the gap off on average, which passed our mark. It missed on 3d metals on a site and in Ge. On 105 measured levels HSE06 was 13% of the gap off on average, which passed our mark. It missed on 3d metals on a site, on interstitials and in Ge. On 98 measured levels DD-RSH-CAM was 16% of the gap off on average, which passed our mark. It missed on 3d metals on a site, on interstitials, in Ge, on single acceptors, on interstitial hydrogen and on 3d metals. The tests of the method as it's run here weren't blind: the calculation, and our rules for which values count, were refined after results on those cases had been seen, though nothing was fitted to them. In earlier blind tests against measurement, all three passed our mark on hydrogen and missed it on single donors, and r²SCAN passed it on 3d metals and missed it on single acceptors. A level in the gap is never negative, so the tally of signs says nothing here."], "members": [{"member": "Nb2O5 (C2/c)", "note": "It is (+1/−1) in r²SCAN and HSE06.", "r²SCAN": 1.15, "HSE06": 1.13, "DD-RSH-CAM": 1.83}, {"member": "LiNbO3 (R3c)", "note": "It is (+1/−1) in HSE06. It is (+2/−1) in DD-RSH-CAM. It rests on a trapped carrier's orbital in r²SCAN.", "r²SCAN": 1.22, "HSE06": 1.28, "DD-RSH-CAM": 2.03}], "agreement": {"margin": 0.05, "all methods": {"on_each_member's_sign": {"agree": 2, "disagree": 0}, "on_each_pair's_order": {"agree": 1, "disagree": 0}}, "HSE06 against r²SCAN": {"on_each_member's_sign": {"agree": 2, "disagree": 0}, "on_each_pair's_order": {"agree": 1, "disagree": 0}, "mean_difference": 0.02, "mean_absolute_difference_as_percent_of_the_mean_size": 3.4, "mean_absolute_difference_in_changes_between_members_as_percent_of_their_mean_size": 114.3}, "DD-RSH-CAM against r²SCAN": {"on_each_member's_sign": {"agree": 2, "disagree": 0}, "on_each_pair's_order": {"agree": 1, "disagree": 0}, "mean_difference": 0.745, "mean_absolute_difference_as_percent_of_the_mean_size": 62.9, "mean_absolute_difference_in_changes_between_members_as_percent_of_their_mean_size": 185.7}}}, {"quantity": "formation energy from the elements at 0 K, with the Fermi level in mid-gap, in eV", "methods_and_checks": ["The guest comes from its element at 0 K, and any atom that it replaces returns to its own, so no compound limits their chemical potentials. The Fermi level is in the middle of HSE06's gap, and each method has its own lowest charge there. The elements have r²SCAN's structures and magnetic orders in each method, but for weak moments and moves worth under 0.05 eV, and any change that r²SCAN found in a larger supercell is added in each. Unless it's noted otherwise, the r²SCAN and rev-vdW-DF2 values are VASP's, shifted by our DFT code's difference from it on single points in r²SCAN. The HSE06 value comes from the same code and supercells as its levels, with no dispersion forces. The rev-vdW-DF2 value comes from single points in VASP on r²SCAN's structures and spins, at each charge within 0.5 eV of the lowest in r²SCAN. HSE06's and rev-vdW-DF2's formation energies haven't been checked against measurements."], "members": [{"member": "Nb2O5 (C2/c)", "note": "HSE06's value rests on elemental Nb, and a hybrid is poorly suited to a metal with partly filled d bands. The shift of VASP's values is 0.48 eV upwards.", "r²SCAN": 5.07, "HSE06": 5.17, "rev-vdW-DF2": 4.96}, {"member": "LiNbO3 (R3c)", "note": "HSE06's value rests on elemental Nb, and a hybrid is poorly suited to a metal with partly filled d bands. The shift of VASP's values is 0.55 eV upwards.", "r²SCAN": 5.01, "HSE06": 5.12, "rev-vdW-DF2": 4.91}], "agreement": {"margin": 0.1, "all methods": {"on_each_member's_sign": {"agree": 2, "disagree": 0}, "on_each_pair's_order": {"agree": 0, "disagree": 0, "too_close_to_tell": 1}}, "HSE06 against r²SCAN": {"on_each_member's_sign": {"agree": 2, "disagree": 0}, "on_each_pair's_order": {"agree": 0, "disagree": 0, "too_close_to_tell": 1}, "mean_difference": 0.105, "mean_absolute_difference_as_percent_of_the_mean_size": 2.1, "mean_absolute_difference_in_changes_between_members_as_percent_of_their_mean_size": null}, "rev-vdW-DF2 against r²SCAN": {"on_each_member's_sign": {"agree": 2, "disagree": 0}, "on_each_pair's_order": {"agree": 0, "disagree": 0, "too_close_to_tell": 1}, "mean_difference": -0.105, "mean_absolute_difference_as_percent_of_the_mean_size": 2.1, "mean_absolute_difference_in_changes_between_members_as_percent_of_their_mean_size": null}}}]}